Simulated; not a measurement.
{"formula": "ZnMnSnO4", "space_group": "P4_122", "property": "phonon spectrum", "method": {"name": "harmonic phonons by finite displacements in r²SCAN+U", "program": "The DFT code for the forces and phonopy 4.13 for the interpolation, with our own scripts for the force constants and sums", "known_error": "In our tests of r²SCAN on magnetic insulators, mostly with a U, the highest optical frequency at Γ, without any longitudinal shift, was typically 1% from the measured one and at worst 35% (17 crystals), and the entropy, which lacks the spins' part, up to 22% too low (4)."}, "notes": ["The force constants are from frozen waves at 6 distinct wavevectors, on a superlattice that is at least 12 Å across.", "The LO–TO splitting is from Born charges and ε∞ found by perturbation theory with PBEsol+U, on the crystal as relaxed in PBEsol+U, with a U of 3.9 eV on Mn, so the longitudinal modes and the highest frequency are less sure than the rest.", "The sums over the modes are given whether or not the crystal survives to each temperature, and leave out anharmonicity, thermal expansion and the spins' part.", "An instability between the calculated wavevectors could be missed, as could a weak one to a uniform strain.", "The Debye temperature is that of a Debye spectrum with the same mean frequency, and can lie far from the usual one, which rests on the sound waves.", "The dispersion's lines are in the reciprocal axes of the conventional cell, and run from Γ up to the wave that doubles the primitive cell. A point with * is interpolated, which is least sure for the lowest branches, and can make a real mode imaginary. At ζ = 0 the longitudinal modes have their shift for that direction.", "The values leave out spin–orbit coupling.", "The remaining notes are on the crystal's structure and ground state.", "In our tests on oxides of divalent Mn or Ni, the gap in r²SCAN with a U was mostly too narrow, by up to 1.8 eV.", "r²SCAN+U can choose the wrong magnetic order, or give one to a crystal that really has none."], "structure": {"cell": {"a": 6.229, "c": 8.743}, "sites": [["Zn", "4a", 0, 0.2292, 0], ["Mn", "4c", 0.2506, 0.2506, 0.375], ["Sn", "4b", 0.5, 0.2383, 0], ["O", "8d", 0.0204, 0.2562, 0.7585], ["O", "8d", 0.259, 0.4763, 0.987]], "relaxed_in": "r²SCAN+U (U = 1.7 eV on Mn)", "starting_structure": "a calculated one from the Open Quantum Materials Database"}, "values": {"has_imaginary_modes": false, "highest_frequency_cm-1": 653, "optical_frequencies_at_gamma_cm-1": [84, 91, 95, 100, 100, 107, 107, 129, 129, 145, 150, 155, 155, 157, 157, 164, 165, 165, 170, 170, 173, 174, 192, 192, 214, 221, 221, 228, 235, 243, 256, 268, 268, 275, 280, 280, 281, 287, 307, 307, 323, 325, 330, 330, 331, 357, 378, 378, 378, 388, 395, 395, 419, 434, 452, 452, 459, 469, 472, 484, 484, 484, 493, 501, 508, 510, 510, 537, 537, 550, 551, 559, 559, 565, 601, 602, 602, 631, 635, 635, 649], "frequencies_at_zone_boundary_cm-1": {"X": [59, 70, 80, 95, 101, 105, 105, 105, 109, 114, 129, 129, 136, 140, 149, 153, 155, 158, 165, 167, 173, 176, 182, 190, 191, 199, 207, 212, 227, 231, 232, 242, 247, 250, 252, 258, 264, 268, 274, 282, 288, 298, 315, 325, 326, 331, 339, 349, 358, 376, 382, 384, 392, 398, 431, 441, 449, 453, 455, 463, 465, 477, 478, 483, 496, 497, 508, 512, 512, 519, 523, 533, 550, 559, 580, 581, 585, 588, 621, 623, 625, 634, 644, 653], "Z": [59, 59, 60, 60, 102, 102, 103, 103, 109, 109, 109, 109, 139, 139, 149, 149, 158, 158, 162, 162, 165, 165, 172, 172, 177, 177, 213, 213, 218, 218, 241, 241, 259, 259, 270, 270, 276, 276, 280, 280, 298, 298, 310, 310, 335, 335, 344, 344, 368, 368, 392, 392, 393, 393, 406, 406, 444, 444, 461, 461, 466, 466, 492, 492, 496, 496, 509, 509, 512, 512, 544, 544, 545, 545, 569, 569, 607, 607, 612, 612, 627, 627, 647, 647], "R": [65, 65, 71, 71, 96, 96, 105, 105, 106, 106, 132, 132, 140, 140, 153, 153, 162, 162, 169, 169, 184, 184, 187, 187, 201, 201, 211, 211, 218, 218, 223, 223, 252, 252, 261, 261, 266, 266, 276, 276, 294, 294, 317, 317, 328, 328, 344, 344, 375, 375, 383, 383, 392, 392, 420, 420, 449, 449, 467, 467, 471, 471, 484, 484, 494, 494, 505, 505, 518, 518, 531, 531, 550, 550, 579, 579, 603, 603, 605, 605, 636, 636, 649, 649], "M": [75, 91, 91, 94, 98, 103, 103, 112, 133, 138, 138, 141, 147, 147, 151, 152, 159, 159, 169, 171, 178, 178, 183, 190, 193, 198, 203, 203, 213, 238, 238, 239, 245, 253, 253, 258, 260, 260, 263, 263, 296, 314, 314, 323, 329, 329, 336, 356, 366, 366, 370, 374, 417, 428, 433, 433, 452, 455, 455, 455, 480, 485, 497, 497, 499, 500, 509, 512, 512, 529, 529, 543, 550, 550, 555, 592, 599, 605, 605, 611, 612, 634, 634, 651], "A": [93, 93, 99, 99, 105, 105, 110, 110, 124, 124, 129, 129, 136, 136, 140, 140, 171, 171, 173, 173, 180, 180, 192, 192, 209, 209, 215, 215, 219, 219, 220, 220, 248, 248, 258, 258, 262, 262, 263, 263, 298, 298, 330, 330, 331, 331, 349, 349, 351, 351, 385, 385, 414, 414, 426, 426, 446, 446, 472, 472, 480, 480, 492, 492, 499, 499, 509, 509, 520, 520, 531, 531, 549, 549, 583, 583, 605, 605, 607, 607, 620, 620, 646, 646]}, "dispersion_cm-1": {"(ζ, 0, 0)": {"ζ = 0": [0, 0, 0, 84, 91, 95, 100, 100, 107, 107, 129, 131, 145, 150, 155, 155, 157, 158, 164, 165, 165, 170, 171, 173, 174, 192, 192, 214, 221, 225, 228, 235, 243, 256, 268, 269, 275, 280, 281, 287, 287, 307, 313, 323, 325, 330, 331, 343, 357, 378, 378, 388, 390, 395, 419, 430, 434, 452, 459, 469, 471, 472, 484, 484, 490, 493, 501, 508, 510, 513, 537, 550, 551, 559, 559, 565, 601, 602, 602, 611, 631, 635, 645, 650], "ζ = 1/4*": [32, 45, 80, 85, 97, 100, 106, 106, 108, 111, 118, 131, 132, 148, 149, 156, 157, 158, 160, 166, 168, 173, 174, 184, 187, 201, 207, 213, 221, 224, 231, 231, 240, 258, 263, 271, 272, 273, 276, 281, 286, 300, 320, 322, 325, 327, 341, 341, 358, 376, 381, 384, 394, 396, 425, 437, 438, 455, 459, 462, 469, 473, 481, 483, 495, 498, 501, 506, 511, 518, 533, 544, 546, 553, 573, 574, 594, 595, 613, 617, 628, 635, 645, 651], "ζ = 1/2": [59, 70, 80, 95, 101, 105, 105, 105, 109, 114, 129, 129, 136, 140, 149, 153, 155, 158, 165, 167, 173, 176, 182, 190, 191, 199, 207, 212, 227, 231, 232, 242, 247, 250, 252, 258, 264, 268, 274, 282, 288, 298, 315, 325, 326, 331, 339, 349, 358, 376, 382, 384, 392, 398, 431, 441, 449, 453, 455, 463, 465, 477, 478, 483, 496, 497, 508, 512, 512, 519, 523, 533, 550, 559, 580, 581, 585, 588, 621, 623, 625, 634, 644, 653]}, "(ζ, ζ, 0)": {"ζ = 0": [0, 0, 0, 84, 91, 95, 100, 100, 107, 107, 129, 131, 145, 150, 155, 155, 157, 158, 164, 165, 165, 170, 171, 173, 174, 192, 192, 214, 221, 225, 228, 235, 243, 256, 268, 269, 275, 280, 281, 287, 287, 307, 313, 323, 325, 330, 331, 343, 357, 378, 378, 388, 390, 395, 419, 430, 434, 452, 459, 469, 471, 472, 484, 484, 490, 493, 501, 508, 510, 513, 537, 550, 551, 559, 559, 565, 601, 602, 602, 611, 631, 635, 645, 650], "ζ = 1/4*": [59, 61, 95, 98, 101, 104, 107, 109, 109, 113, 125, 125, 136, 139, 144, 158, 160, 164, 165, 166, 167, 171, 173, 186, 188, 206, 209, 218, 220, 227, 231, 236, 236, 258, 260, 265, 267, 272, 276, 278, 283, 306, 315, 322, 323, 327, 340, 350, 360, 375, 377, 381, 404, 406, 430, 432, 445, 454, 456, 459, 473, 479, 481, 486, 498, 500, 502, 507, 511, 529, 535, 536, 539, 552, 577, 580, 588, 604, 608, 613, 626, 635, 641, 651], "ζ = 1/2": [75, 91, 91, 94, 98, 103, 103, 112, 133, 138, 138, 141, 147, 147, 151, 152, 159, 159, 169, 171, 178, 178, 183, 190, 193, 198, 203, 203, 213, 238, 238, 239, 245, 253, 253, 258, 260, 260, 263, 263, 296, 314, 314, 323, 329, 329, 336, 356, 366, 366, 370, 374, 417, 428, 433, 433, 452, 455, 455, 455, 480, 485, 497, 497, 499, 500, 509, 512, 512, 529, 529, 543, 550, 550, 555, 592, 599, 605, 605, 611, 612, 634, 634, 651]}, "(0, 0, ζ)": {"ζ = 0": [0, 0, 0, 84, 91, 95, 100, 100, 107, 107, 129, 129, 145, 150, 155, 155, 157, 157, 164, 165, 165, 170, 170, 173, 178, 192, 192, 214, 221, 221, 230, 235, 243, 256, 268, 268, 275, 280, 280, 287, 288, 307, 307, 325, 330, 330, 331, 354, 357, 378, 378, 388, 395, 395, 406, 434, 437, 452, 452, 459, 469, 472, 484, 484, 484, 493, 508, 510, 510, 537, 537, 549, 550, 559, 559, 565, 601, 602, 602, 607, 631, 635, 635, 650], "ζ = 1/4*": [32, 32, 55, 78, 81, 101, 101, 102, 106, 106, 119, 139, 143, 145, 150, 152, 156, 157, 159, 162, 165, 168, 169, 176, 177, 179, 210, 210, 216, 224, 230, 244, 251, 257, 261, 277, 277, 278, 279, 284, 289, 301, 307, 321, 333, 333, 334, 351, 361, 373, 389, 390, 391, 396, 401, 425, 439, 449, 456, 461, 465, 474, 480, 491, 492, 494, 502, 509, 514, 531, 541, 541, 548, 548, 566, 571, 603, 605, 607, 610, 628, 630, 643, 649], "ζ = 1/2": [59, 59, 60, 60, 102, 102, 103, 103, 109, 109, 109, 109, 139, 139, 149, 149, 158, 158, 162, 162, 165, 165, 172, 172, 177, 177, 213, 213, 218, 218, 241, 241, 259, 259, 270, 270, 276, 276, 280, 280, 298, 298, 310, 310, 335, 335, 344, 344, 368, 368, 392, 392, 393, 393, 406, 406, 444, 444, 461, 461, 466, 466, 492, 492, 496, 496, 509, 509, 512, 512, 544, 544, 545, 545, 569, 569, 607, 607, 612, 612, 627, 627, 647, 647]}}, "density_of_states": {"bin_width_cm-1": 40, "percent_of_modes": [0, 3, 9, 9, 10, 7, 9, 4, 6, 6, 4, 7, 9, 6, 4, 6, 2]}, "mean_frequency_cm-1": 331, "mean_frequency_by_element_cm-1": {"Zn": 173, "Mn": 199, "Sn": 210, "O": 433}, "debye_temperature_of_the_mean_frequency_K": 634, "widest_gap_cm-1": 0, "zero_point_energy_meV_per_atom": 61.5, "vibrational_free_energy_meV_per_atom": {"50 K": 61, "100 K": 60, "200 K": 50, "298 K": 33, "600 K": -57, "1000 K": -232}, "vibrational_entropy_J_per_K_mol_atoms": {"50 K": 1.2, "100 K": 5.0, "200 K": 13.3, "298 K": 20.4, "600 K": 35.7, "1000 K": 48.0}, "isochoric_heat_capacity_J_per_K_mol_atoms": {"50 K": 3.0, "100 K": 8.3, "200 K": 15.9, "298 K": 19.7, "600 K": 23.4, "1000 K": 24.4}, "isochoric_specific_heat_at_298_K_J_per_g_K": 0.456, "mean_on_site_force_constant_N_per_m": {"Zn": 140, "Mn": 155, "Sn": 428, "O": 195}, "rms_displacement_along_one_axis_at_298_K_Å": {"Zn": 0.083, "Mn": 0.079, "Sn": 0.065, "O": 0.079}, "rms_displacement_along_one_axis_at_0_K_Å": {"Zn": 0.043, "Mn": 0.043, "Sn": 0.031, "O": 0.054}, "rms_displacement_by_axis_at_298_K_Å": {"Zn": {"c": 0.082, "perpendicular to c": 0.083}, "Mn": {"c": 0.08, "perpendicular to c": 0.078}, "Sn": {"c": 0.065, "perpendicular to c": 0.064}, "O": {"c": 0.079, "perpendicular to c": 0.08}}}, "ground_state": {"method": "r²SCAN+U", "program": "dft", "energy_above_hull_meV_per_atom": 0, "magnetic_order": "antiferromagnetic"}, "notes_on_the_results": {"notes": ["The optical frequencies at Γ are without the shift of the longitudinal modes, which takes none above the highest.", "The zone's boundary is listed only where a wave doubles the cell. The softest mode there has 49% of its kinetic energy on Sn, 21% on O, 20% on Mn and 11% on Zn, and moves the atoms mostly perpendicular to c.", "The spectrum has no gap wider than 6 cm⁻¹.", "The forces are those of its calculated antiferromagnetic order at 0 K."]}, "run_times": {"this_property": ["r²SCAN+U single point, 101 runs (spin-polarised): from 21 s (28 atoms, 64 k-points) to 84 s (56 atoms, 32 k-points) on 16 vCPUs (AMD EPYC), summing to 98 min.", "PBEsol+U single point (28 atoms, 36 k-points, spin-polarised): 32 s on 4 vCPUs (AMD EPYC).", "PBEsol+U single point (28 atoms, 108 k-points, spin-polarised): 23 s on 16 vCPUs (AMD EPYC).", "PBEsol+U relaxation (28 atoms, 36 k-points, spin-polarised, 5 steps): 26 s on 16 vCPUs (AMD EPYC).", "PBEsol+U single point with band energies, 2 runs (28 atoms, 108 k-points, spin-polarised): 20 s (bands at 4 k-points) and 43 s (bands at 58 k-points) on 16 vCPUs (AMD EPYC).", "PBEsol+U DFPT permittivity and Born charges with their ground state (28 atoms, 64 k-points, further k-points of its own for the field's response, spin-polarised): 4.9 min on 16 vCPUs (AMD EPYC).", "phonopy, phonon spectrum and thermal properties from given force constants (28 atoms): 5 s on 4 vCPUs (AMD EPYC).", "phonopy, phonon density of states from given force constants (28 atoms): 3 s on 4 vCPUs (AMD EPYC).", "phonopy, phonon dispersion from given force constants (28 atoms): 2 s on 4 vCPUs (AMD EPYC).", "Together these used 28 vCPU-hours."]}}